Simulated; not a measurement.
{"formula": "Cs2Se3", "space_group": "Cmc2_1", "property": "infrared spectrum", "method": {"name": "r²SCAN+rVV10, from the harmonic vibrations at Γ and the Born charges, with the response to a field in r²SCAN", "program": "dft", "known_error": "In our tests of r²SCAN on 200 measured infrared and Raman lines of 41 crystals, half of the frequencies were within 1.6% and nine in ten within 7%, soft ones worst, but no intensity was compared with a measurement."}, "notes": ["By symmetry, the optical modes are 6A2, seen in Raman spectra alone; and 8A1 + 5B1 + 8B2, seen in both Raman and infrared spectra.", "Only a few kinds of bond are examined in naming a mode's motion, so it may also stretch others.", "The lines are at their harmonic, transverse frequencies. Stability away from Γ wasn't calculated. Intensities are areas, averaged over directions and for a mole of the formula as it's written. A relative one has the largest as 100, and is null where symmetry forbids the line. Brackets give the direction of the field that is absorbed. Only the main shares of the kinetic energy are given."], "caution": "The crystal's structure or ground state is in some doubt; see the notes after the results.", "structure": {"cell": {"a": 7.907, "b": 11.497, "c": 8.147}, "sites": [["Cs", "4a", 0, 0.076, 0], ["Cs", "4a", 0, 0.4052, 0.2213], ["Se", "4a", 0, 0.2877, 0.6777], ["Se", "8b", 0.2375, 0.3328, 0.8463]], "relaxed_in": "r²SCAN+rVV10", "starting_structure": "a measured one from the Crystallography Open Database"}, "values": {"infrared_active_lines": 21, "strongest_line_cm-1": 240, "its_intensity_km_per_mol": 131, "total_intensity_km_per_mol": 306, "highest_polar_longitudinal_frequency_cm-1": 253, "lines": [{"frequency_cm-1": 28, "symmetry": "B1 (∥ a)", "relative_intensity": 0, "raman_active": true, "kinetic_energy": "Cs 57%, Se 43%"}, {"frequency_cm-1": 29, "symmetry": "A2", "relative_intensity": null, "raman_active": true, "kinetic_energy": "Se 57%, Cs 43%"}, {"frequency_cm-1": 32, "symmetry": "A1 (∥ c)", "relative_intensity": 0, "raman_active": true, "kinetic_energy": "Cs 54%, Se 46%"}, {"frequency_cm-1": 43, "symmetry": "A2", "relative_intensity": null, "raman_active": true, "kinetic_energy": "Cs 77%, Se 23%"}, {"frequency_cm-1": 49, "symmetry": "B1 (∥ a)", "relative_intensity": 14, "raman_active": true, "kinetic_energy": "Se 64%, Cs 36%"}, {"frequency_cm-1": 53, "symmetry": "A2", "relative_intensity": null, "raman_active": true, "kinetic_energy": "Cs 53%, Se 47%"}, {"frequency_cm-1": 54, "symmetry": "B2 (∥ b)", "relative_intensity": 0, "raman_active": true, "kinetic_energy": "Cs 65%, Se 35%"}, {"frequency_cm-1": 57, "symmetry": "A1 (∥ c)", "relative_intensity": 3, "raman_active": true, "kinetic_energy": "Cs 91%"}, {"frequency_cm-1": 60, "symmetry": "A1 (∥ c)", "relative_intensity": 1, "raman_active": true, "kinetic_energy": "Cs 93%"}, {"frequency_cm-1": 61, "symmetry": "B2 (∥ b)", "relative_intensity": 0, "raman_active": true, "kinetic_energy": "Cs 87%"}, {"frequency_cm-1": 63, "symmetry": "B2 (∥ b)", "relative_intensity": 4, "raman_active": true, "kinetic_energy": "Cs 87%"}, {"frequency_cm-1": 74, "symmetry": "A1 (∥ c)", "relative_intensity": 22, "raman_active": true, "kinetic_energy": "Se 51%, Cs 49%"}, {"frequency_cm-1": 75, "symmetry": "B2 (∥ b)", "relative_intensity": 0, "raman_active": true, "kinetic_energy": "Se 58%, Cs 42%"}, {"frequency_cm-1": 80, "symmetry": "A2", "relative_intensity": null, "raman_active": true, "kinetic_energy": "Se 90%", "motion": "turns Se₃ groups"}, {"frequency_cm-1": 83, "symmetry": "B1 (∥ a)", "relative_intensity": 8, "raman_active": true, "kinetic_energy": "Se 72%, Cs 28%", "motion": "turns Se₃ groups"}, {"frequency_cm-1": 91, "symmetry": "A2", "relative_intensity": null, "raman_active": true, "kinetic_energy": "Se 83%, Cs 17%", "motion": "turns Se₃ groups"}, {"frequency_cm-1": 94, "symmetry": "A1 (∥ c)", "relative_intensity": 0, "raman_active": true, "kinetic_energy": "Se 71%, Cs 29%"}, {"frequency_cm-1": 97, "symmetry": "B2 (∥ b)", "relative_intensity": 40, "raman_active": true, "kinetic_energy": "Se 51%, Cs 49%"}, {"frequency_cm-1": 98, "symmetry": "B1 (∥ a)", "relative_intensity": 8, "raman_active": true, "kinetic_energy": "Se 73%, Cs 27%", "motion": "turns Se₃ groups"}, {"frequency_cm-1": 105, "symmetry": "A1 (∥ c)", "relative_intensity": 5, "raman_active": true, "kinetic_energy": "Se 77%, Cs 23%"}, {"frequency_cm-1": 116, "symmetry": "B2 (∥ b)", "relative_intensity": 0, "raman_active": true, "kinetic_energy": "Se 93%", "motion": "turns Se₃ groups"}, {"frequency_cm-1": 127, "symmetry": "A1 (∥ c)", "relative_intensity": 5, "raman_active": true, "kinetic_energy": "Se 92%", "motion": "bends Se₃ groups"}, {"frequency_cm-1": 130, "symmetry": "B2 (∥ b)", "relative_intensity": 3, "raman_active": true, "kinetic_energy": "Se 89%", "motion": "bends Se₃ groups"}, {"frequency_cm-1": 240, "symmetry": "B1 (∥ a)", "relative_intensity": 100, "raman_active": true, "kinetic_energy": "Se 100%", "motion": "stretches Se–Se antisymmetrically"}, {"frequency_cm-1": 245, "symmetry": "A2", "relative_intensity": null, "raman_active": true, "kinetic_energy": "Se 100%", "motion": "stretches Se–Se antisymmetrically"}, {"frequency_cm-1": 251, "symmetry": "A1 (∥ c)", "relative_intensity": 14, "raman_active": true, "kinetic_energy": "Se 100%", "motion": "stretches Se–Se symmetrically"}, {"frequency_cm-1": 252, "symmetry": "B2 (∥ b)", "relative_intensity": 4, "raman_active": true, "kinetic_energy": "Se 100%", "motion": "stretches Se–Se symmetrically"}]}, "ground_state": {"method": "r²SCAN+rVV10", "program": "dft", "energy_above_hull_meV_per_atom": 0, "magnetic_order": "none"}, "notes_on_the_results": {"notes": ["The Born charges, as means over directions and each element's atoms, are 1.25 for Cs and −0.84 for Se. A line's dipole needn't follow from the mean Born charges, since their principal values run from 0.98 to 1.49 for Cs and from −2.32 to 1.73 for Se.", "The remaining notes are on the crystal's structure and ground state.", "At its size, the gap in r²SCAN+rVV10 is typically 20 to 40% too narrow, by our tests, and can be under half the real one."]}, "run_times": {"this_property": ["r²SCAN+rVV10 finite-difference Γ-point phonons with their ground state (10 atoms, 60 k-points): 7 s on one H100 GPU.", "r²SCAN DFPT permittivity and Born charges with their ground state (10 atoms, 60 k-points, further k-points of its own for the field's response): 72 s on 4 vCPUs (AMD EPYC 9R45).", "Together these used 4.8 vCPU-minutes and 7 s of an H100."]}}